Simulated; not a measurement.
{"formula": "SrSnF6", "space_group": "Fm-3m", "property": "surface energy and band edges", "of": {"face": "(1 1 0)", "termination": "2 F, with SrSnF2 at 1.39 Å beneath it as cut"}, "method": {"name": "r²SCAN on a slab, with HSE06 for the band edges that are marked so", "program": "dft", "known_error": "In our tests on ten faces, ionisation energies were on average 0.4 eV off in HSE06 and 0.8 in r²SCAN, and up to 1.1 and 1.7 too low (MgO), and seven faces' affinities 0.3 and 0.4 eV off on average, and up to 0.9 and 1.2; the surface energy is untested."}, "notes": ["The band edges are the crystal's own, and leave out the face's states in the gap.", "The cut breaks 7.4 Sr–F (2.41 Å) bonds per nm², for the two new faces together.", "The slab is bare and stoichiometric. A learned potential (PET-OMat) chose its cut and starting positions, from which r²SCAN relaxed it, with its middle held. A reconstruction may have been missed.", "The values leave out spin–orbit coupling.", "The remaining notes are on the crystal's structure and ground state.", "The gap of a halide in r²SCAN is typically 25 to 35% too narrow, by our tests."], "caution": "Some of these results are doubtful; see the notes after them.", "values": {"surface_energy_J_per_m2": 0.56, "ionisation_energy_eV": 10.12, "electron_affinity_eV": 3.42, "ionisation_energy_hse06_eV": 11.29, "electron_affinity_hse06_eV": 3.2, "gap_at_face_eV": 5.05, "filled_surface_states_above_valence_top_eV": 1.66, "tensile_surface_stress_averaged_over_directions_N_per_m": 0.2, "outer_atoms_move_out_from_slab_middle_A": {"F": -0.08}}, "structure": {"cell": {"a": 8.756}, "sites": [["Sr", "4a", 0, 0, 0], ["Sn", "4b", 0.5, 0.5, 0.5], ["F", "24e", 0.275, 0, 0]], "relaxed_in": "r²SCAN", "starting_structure": "a calculated one, made by putting other elements into a structure from the Materials Project or the Crystallography Open Database and relaxing it with the learned potential PET-OMat", "slab": {"atoms": 48, "thickness_A": 18.6, "surface_cell": {"a": 6.19, "b": 8.76, "gamma": 90.0}}}, "ground_state": {"method": "r²SCAN", "program": "dft", "energy_above_hull_meV_per_atom": 16, "magnetic_order": "none"}, "notes_on_the_results": {"notes": ["The gap is wider than any in our tests, so the band edges may be off by more than in those.", "The remaining notes are on the crystal's structure and ground state.", "The crystal lies 16 meV per atom above another structure of this formula, one from our own calculations in space group P4_2/m."]}, "run_times": {"this_property": ["The learned potential PET-OMat, first guess at the structure, which DFT may not use (8 atoms): 12 s on 4 vCPUs (AMD EPYC).", "The learned potential PET-OMat, screening and relaxations of candidate slabs, 3 runs (at most 128 atoms): from 2.0 min (1 face) to 6.7 min (7 faces) on 16 vCPUs (AMD EPYC), summing to 11 min.", "r²SCAN relaxation in a fixed cell, 5 runs (cell with vacuum): from 8 s (24 atoms, 9 k-points, 3 steps) to 28 s (48 atoms, 6 k-points, 7 steps) on 16 vCPUs (AMD EPYC), summing to 92 s.", "r²SCAN single point, 8 runs: from 10 s (8 atoms, 96 k-points) to 44 s (40 atoms, 16 k-points, cell with vacuum) on 4 vCPUs (AMD EPYC), summing to 3.1 min.", "r²SCAN single point, 2 runs (48 atoms, cell with vacuum): 19 s (8 k-points) and 25 s (12 k-points) on 16 vCPUs (AMD EPYC).", "r²SCAN single point with band energies, 2 runs (cell with vacuum): 22 s (40 atoms, 16 k-points, bands at 10 k-points) and 42 s (48 atoms, 12 k-points, bands at 16 k-points) on 16 vCPUs (AMD EPYC).", "r²SCAN single point with band energies, 2 runs (8 atoms, bands at 1 k-point): 5 s (3×3×3 k-mesh) and 5 s (4×4×4 k-mesh) on 4 vCPUs (AMD EPYC).", "HSE06 single point (8 atoms, 3×3×3 k-mesh): 6 s on 16 vCPUs (AMD EPYC).", "HSE06 single point, 2 runs (4 k-points, cell with vacuum): 15 s (24 atoms) and 45 s (32 atoms) on 16 vCPUs (AMD EPYC).", "Together these used 4.3 vCPU-hours.", "These runs were for 3 cuts of its faces together."]}}